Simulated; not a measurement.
{"formula": "MgSO4·5H2O", "space_group": "P-1", "property": "Seebeck coefficient against doping and temperature", "of": {"carriers": "holes"}, "method": {"name": "Boltzmann equation at a constant relaxation time, on r²SCAN's bands with spin–orbit coupling and without rVV10", "program": "The DFT code and BoltzTraP2 26.3.1", "known_error": "In our only tests with gaps over 1 eV in r²SCAN, on three oxides and TiCoSb, whose gaps reach 2.2 eV, it fell short of all 14 measured coefficients, typically by a third. Our checks add no k-points between the lines that a note describes, so a value can occasionally be off by several times what they show, above all where many bands cross near an edge, as in a supercell."}, "notes": ["Each mass is that of one parabolic band with as many holes and the same conductivity or Seebeck coefficient.", "The values without an axis are for grains of all orientations side by side. In so low a symmetry the axes are the conductivity's principal ones, which are found anew at each doping and temperature.", "While one sign of carrier conducts, the coefficient depends on how the relaxation time changes with energy, and not on its length. The second set of values has scattering in proportion to the density of states, which in doped crystals missed measurements by more, nearly always falling short, and sometimes had the wrong sign.", "Doping only moves the Fermi level in the static crystal's bands, which is crude at 10²¹ per cm³. Phonon drag and polarons are left out, and whether the crystal can be so doped or so heated isn't calculated.", "The remaining notes are on the crystal's structure and ground state.", "The gap in r²SCAN+rVV10 is typically 20 to 30% too narrow, by our tests."], "caution": "Some of these results are doubtful; see the notes after them.", "values": {"net_doping_per_cm3": [1e+18, 1e+19, 1e+20, 1e+21], "seebeck_coefficient_microvolt_per_K": {"300 K": [784, 586, 387, 187], "600 K": [841, 643, 444, 246], "900 K": [884, 685, 487, 290]}, "seebeck_coefficient_with_scattering_by_density_of_states_microvolt_per_K": {"300 K": [779, 580, 382, 186], "600 K": [850, 651, 453, 256], "900 K": [899, 700, 502, 306]}, "seebeck_coefficient_by_axis_microvolt_per_K": {"best conducting": {"300 K": [783, 584, 386, 184], "600 K": [824, 626, 427, 227], "900 K": [855, 657, 458, 260]}, "second": {"300 K": [788, 589, 391, 192], "600 K": [860, 661, 463, 267], "900 K": [910, 711, 513, 316]}, "third": {"300 K": [783, 585, 386, 187], "600 K": [852, 654, 456, 259], "900 K": [898, 699, 501, 304]}}, "conductivity_over_relaxation_time_1e18_per_ohm_m_s": {"300 K": [0.00058, 0.0058, 0.058, 0.51], "600 K": [0.00034, 0.0034, 0.033, 0.31], "900 K": [0.00026, 0.0026, 0.026, 0.25]}, "conductivity_over_relaxation_time_by_axis_1e18_per_ohm_m_s": {"best conducting": {"300 K": [0.00089, 0.0089, 0.088, 0.79], "600 K": [0.00048, 0.0048, 0.048, 0.44], "900 K": [0.00034, 0.0033, 0.033, 0.32]}, "second": {"300 K": [0.00051, 0.0051, 0.051, 0.45], "600 K": [0.00032, 0.0032, 0.032, 0.3], "900 K": [0.00028, 0.0028, 0.028, 0.27]}, "third": {"300 K": [0.00034, 0.0034, 0.034, 0.3], "600 K": [0.00021, 0.0021, 0.021, 0.19], "900 K": [0.00017, 0.0017, 0.017, 0.17]}}, "fermi_level_below_the_valence_band_top_eV": {"300 K": [-0.2, -0.14, -0.08, -0.02], "600 K": [-0.44, -0.32, -0.2, -0.08], "900 K": [-0.69, -0.51, -0.33, -0.15]}, "conductivity_mass_in_electron_masses": {"300 K": [48, 48, 49, 55], "600 K": [84, 84, 84, 90], "900 K": [110, 110, 110, 110]}, "seebeck_mass_in_electron_masses": {"300 K": [9.5, 9.5, 9.4, 8.6], "600 K": [7.4, 7.4, 7.4, 7.1], "900 K": [6.8, 6.8, 6.8, 6.7]}, "highest_power_factor_over_relaxation_time_1e10_W_per_m_K2_s": {"300 K": 1.8, "600 K": 1.9, "900 K": 2.1}, "doping_at_that_power_factor_per_cm3": {"300 K": 9e+20, "600 K": 1e+21, "900 K": 1e+21}, "seebeck_coefficient_at_that_power_factor_microvolt_per_K": {"300 K": 197, "600 K": 246, "900 K": 290}, "gap_of_these_bands_eV": 6.16}, "structure": {"cell": {"a": 6.019, "b": 6.198, "c": 10.291, "alpha": 75.87, "beta": 81.72, "gamma": 70.39}, "sites": [["Mg", "1a", 0, 0, 0], ["Mg", "1g", 0, 0.5, 0.5], ["H", "2i", 0.097, 0.32, 0.1013], ["H", "2i", 0.1208, 0.1528, 0.708], ["H", "2i", 0.179, 0.6276, 0.8784], ["H", "2i", 0.2205, 0.7988, 0.51], ["H", "2i", 0.2647, 0.6067, 0.6446], ["H", "2i", 0.275, 0.1235, 0.3645], ["H", "2i", 0.2583, 0.9388, 0.2911], ["H", "2i", 0.3607, 0.1472, 0.6264], ["H", "2i", 0.3649, 0.1683, 0.8716], ["H", "2i", 0.4453, 0.8915, 0.8905], ["S", "2i", 0.344, 0.5342, 0.2103], ["O", "2i", 0.0321, 0.7381, 0.9069], ["O", "2i", 0.1535, 0.6884, 0.5751], ["O", "2i", 0.1743, 0.7723, 0.1686], ["O", "2i", 0.1896, 0.1931, 0.6179], ["O", "2i", 0.2751, 0.4346, 0.3503], ["O", "2i", 0.3123, 0.0302, 0.9029], ["O", "2i", 0.3327, 0.9568, 0.3639], ["O", "2i", 0.3454, 0.381, 0.1208], ["O", "2i", 0.4166, 0.4437, 0.7946]], "relaxed_in": "r²SCAN+rVV10", "starting_structure": "a measured one from the Crystallography Open Database"}, "ground_state": {"method": "r²SCAN+rVV10", "program": "dft", "energy_above_hull_meV_per_atom": 0, "magnetic_order": "none"}, "notes_on_the_results": {"notes": ["The holes are so heavy that they may hop rather than move in bands, which the calculation assumes.", "The bands have a gap of 6.16 eV, against a gap of 6.16 eV without spin–orbit coupling.", "Within 0.3 eV of their top, the valence bands have maxima at the zone-boundary point k = (0.5, 0.5, 0) (one valley), at the zone-boundary point k = (0.5, 0.5, 0.5) (one valley, 0.05 eV lower), at the zone-boundary point k = (0.5, 0.5, 0.5) (one valley, 0.15 eV lower), at the zone-boundary point k = (0.5, 0.5, 0.5) (one valley, 0.18 eV lower) and further off at other points. Here k is in the reciprocal axes of the conventional cell. Valleys with a barrier of under 15 meV between them count as one. Where two bands cross, the interpolation can make the crossing look like a valley.", "The sums count the calculated bands' states within 1.2 eV of the band edges, with BoltzTraP2's limit on the Fermi function's argument (fd._FD_XMAX) set to 60. For the second set, our script finds the mean squared velocity at each energy in bins of 0.005 meV, on up to eight randomly shifted k-meshes.", "BoltzTraP2 interpolated the bands from 578 k-points that symmetry leaves distinct, and misses further points near the edges by about 1 meV. The crystal's lattice planes lie up to 10.0 Å apart, so each k-point near a band edge was put on a line of 12 across the zone, at right angles to those planes. As a check, the sums were repeated with lines of half as many, and with a Fourier series that is smoother from one line to the next, each time with other random shifts. That changes the given tables of Seebeck coefficients and conductivities by 2% or less, with a coefficient's size taken as at least 86 μV/K and at most 500.", "The highest power factor is sought among the dopings of 10¹⁷ to 10²¹ per cm³ that give the coefficient the carriers' own sign, and leave the Fermi level within 0.5 eV of the gap. At 600 and 900 K it is still rising at one of those limits.", "The remaining notes are on the crystal's structure and ground state.", "Learned potentials relaxed some other structures of this formula and put them higher, and DFT didn't calculate them, so one may still be lower."]}, "run_times": {"this_property": ["r²SCAN single point, 2 runs (42 atoms): 7 s (32 k-points) and 14 s (126 k-points) on 16 vCPUs (AMD EPYC).", "r²SCAN single point with band energies, 2 runs (42 atoms, 32 k-points): 10 s (bands at 30 k-points) and 19 s (bands at 115 k-points) on 16 vCPUs (AMD EPYC).", "r²SCAN+SOC single point with band energies, 3 runs (42 atoms, 32 k-points): from 57 s (bands at 43 k-points) to 1.9 min (bands at 102 k-points) on 16 vCPUs (Intel Xeon), summing to 4.0 min.", "r²SCAN+SOC single point with band energies, 2 runs (42 atoms, 32 k-points): 3.4 min (bands at 207 k-points) and 5.4 min (bands at 208 k-points) on 16 vCPUs (Intel Xeon).", "BoltzTraP2, band interpolation and Boltzmann transport, 3 runs (42 atoms, 15 bands): from 27 s (578 irreducible k-points) to 29 s (377 irreducible k-points) on 4 vCPUs (AMD EPYC), summing to 84 s.", "BoltzTraP2, band interpolation and search for valleys (42 atoms, 15 bands, 169 irreducible k-points): 3 s on 4 vCPUs (AMD EPYC).", "Together these used 3.7 vCPU-hours."]}}